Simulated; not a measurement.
{"material": "amorphous Al₅₇Zn₁₉Na₁₄Si₁₀ oxide", "nominal_atomic_percent": {"Al": 24.62, "Na": 6.05, "O": 56.8, "Si": 4.32, "Zn": 8.21}, "how_its_cells_were_made": "The learned potential PET-MAD-S 1.6 cooled 6 melts of about 98 atoms (starting temperature 3400 to 3800 K) at 74 to 83 K/ps, with its pressure corrected to DFT's, to 45% of their starting temperature, and then to 300 K in a few ps. VASP, in r²SCAN+rVV10 without spin, then relaxed each glass's atoms and volume at 0 K. Springs kept the hot anions from pairing. So fast a quench leaves more disorder than a real glass has, and the composition may really crystallise or unmix.", "cell": "Number 6 of 6. One cell's values scatter about the glass's.", "atoms_in_the_cell": {"Al": 24, "Na": 6, "O": 55, "Si": 4, "Zn": 8}, "structure": {"method": "A learned potential's quench, last relaxed in r²SCAN+rVV10 by our DFT code.", "cubic_cell_side_angstrom": 10.396, "positions_angstrom": {"Al": [[2.54, 0.47, 0.41], [1.25, 8.29, 2.32], [6.83, 4.53, 8.47], [3.15, 6.16, 2.82], [7.89, 10.12, 3.65], [9.16, 3.13, 7.7], [6.89, 4.42, 5.7], [6.67, 10.14, 1.23], [6.96, 7.53, 9.87], [5.16, 2.26, 10.21], [1.34, 3.01, 6.85], [5.63, 6.97, 7.42], [3.27, 0.53, 8.12], [9.78, 10.26, 0.94], [8.4, 5.25, 0.29], [4.46, 3.25, 7.31], [3.97, 8.88, 6.02], [0.14, 6.01, 7.27], [4.47, 0.38, 3.21], [1.1, 9.8, 5.3], [1.51, 7.25, 5.37], [9.2, 0.99, 5.63], [1.08, 5.88, 0.84], [10.09, 2.08, 2.82]], "Na": [[6.26, 7.24, 3.75], [8.4, 8.36, 6.54], [0.79, 4.75, 3.9], [4.67, 5.34, 0.33], [3.05, 8.07, 9.84], [5.91, 10.07, 8.83]], "O": [[4.57, 9.91, 4.75], [6.71, 8.08, 8.23], [2.19, 4.97, 1.97], [6.7, 5.77, 9.85], [8.24, 3.91, 9.38], [9.39, 3.58, 3.33], [7.86, 5.47, 4.49], [4.49, 1.57, 6.99], [7.51, 0.48, 5.43], [2.01, 0.7, 4.75], [9.44, 0.79, 3.86], [9.72, 7.24, 8.18], [10.33, 6.48, 5.59], [9.63, 1.84, 8.85], [6.6, 1.21, 0.15], [9.58, 9.47, 9.72], [10.15, 4.78, 0.39], [1.85, 2.09, 0.26], [0.23, 6.78, 2.36], [1.86, 1.49, 7.53], [4.06, 1.07, 9.64], [6.23, 0.22, 2.88], [0.86, 8.53, 4.08], [7.64, 4.83, 1.83], [2.54, 6.22, 4.47], [8.06, 8.47, 4.21], [4.68, 3.23, 1.17], [1.88, 6.35, 7.28], [2.34, 5.47, 9.85], [9.99, 2.41, 6.24], [2.07, 10.02, 9.29], [4.3, 6.25, 8.36], [3.97, 2.09, 3.74], [4.22, 9.5, 7.6], [8.33, 9.84, 1.81], [4.9, 7.36, 5.86], [0.84, 7.47, 10.38], [2.23, 8.68, 6.09], [6.82, 3.35, 4.01], [8.62, 7.13, 0.09], [5.44, 3.44, 8.83], [1.42, 2.45, 2.96], [6.14, 8.7, 0.44], [7.57, 3.39, 7.0], [2.9, 4.0, 7.71], [2.84, 7.62, 1.96], [10.14, 10.08, 6.39], [0.97, 9.86, 1.52], [4.74, 5.53, 3.18], [6.77, 5.67, 7.09], [9.62, 1.66, 1.16], [5.11, 4.13, 5.93], [2.11, 3.34, 5.29], [3.65, 0.15, 1.74], [0.16, 4.29, 7.67]], "Si": [[7.97, 4.31, 3.32], [9.87, 7.85, 9.67], [2.83, 5.53, 8.33], [2.39, 2.15, 4.24]], "Zn": [[5.16, 3.59, 3.02], [0.34, 3.04, 10.18], [8.24, 2.09, 10.22], [4.19, 5.59, 5.19], [0.44, 0.28, 8.32], [9.38, 7.2, 3.82], [2.73, 3.22, 1.45], [5.71, 0.78, 5.83]]}}, "density": {"method": "The volume that VASP's r²SCAN+rVV10 gave after the learned potential's quench.", "known_error": "It was 4% from the measured density (root mean square) in 45 oxide glasses and dense films.", "g_per_cm3": 3.4}, "thermal_conductivity": {"method": "Calculated by the harmonic theory of Allen and Feldman, in r²SCAN+rVV10 without spin, by our plane-wave PAW DFT code. That relaxed the cell's atoms again at its volume, to 0.003 eV/Å, and found its force constants by perturbation theory, at 500 eV and Γ. They were interpolated to 4×4×4 wavevectors, with the long-ranged forces of the Born charges. A mode's diffusivity sums its couplings to the others by the heat flux, and we gave that sum's delta function a Gaussian's standard deviation of 1.4 meV, which is four spacings of the lower half of the modes. The modes have Bose–Einstein statistics, and the structure is frozen at every temperature. Anharmonicity, the long free paths of sound waves, any electrons' heat and a film's interfaces are left out.", "known_error": "It usually reads low, and it failed its check on films. For about 55 bulk oxide glasses at room temperature, it gave a median 0.8 of the measured value, and 0.65 to 1.1 for eight in ten. About a quarter of those were measured as diffusivities, which we multiplied by our own heat capacities. For 19 oxide and nitride films the median was 0.8 too, but that range was 0.5 to 1.6, and it predicted the changes between one laboratory's films no better than assuming none. In–Zn and In–Ga–Zn oxides read 0.45 to 0.75, and no oxide of Hf or Zr could be checked. Other temperatures are nearly unchecked, and the cold values can be much lower still, as Si₃N₄'s was at 100 K.", "at_300_k_w_per_m_k": 1.03, "along_x_y_and_z_at_300_k_w_per_m_k": [1.05, 0.938, 1.11], "by_temperature_w_per_m_k": {"100 K": 0.472, "150 K": 0.687, "200 K": 0.841, "250 K": 0.953, "300 K": 1.03, "400 K": 1.14, "500 K": 1.2, "600 K": 1.24}}, "dielectric_response": {"method": "Perturbation theory in r²SCAN+rVV10 by our DFT code, on a shifted 2×2×2 mesh, with the ions' part from the harmonic modes at Γ. One soft mode can dominate that part in a cell.", "known_error": "These weren't themselves checked against measurements. In 356 oxide cells both constants were a median 2% above those of a method in VASP, whose static constant erred by about 25% against measured oxides. That one was 1.6 to 1.8 times too high for five of nine films with much La or Zr, and only 0.4 to 0.6 of the four highest measured constants, those of Nb₂O₅, SrTa₂O₆, LaLuO₃ and a bismuth borate.", "electronic_dielectric_constant": 2.83, "static_dielectric_constant": 9.31, "mean_born_charges_e": {"Al": 2.69, "Na": 1.1, "O": -1.81, "Si": 3.05, "Zn": 2.01}}, "run_times": ["r²SCAN+rVV10 relaxation, perturbation theory with a field and Allen–Feldman sums in our DFT code (97 atoms): 387 s on 16 vCPUs (AMD EPYC)."]}